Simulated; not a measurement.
{"formula": "Sr2ScVO6", "space_group": "Fm-3m", "property": "large polarons", "method": {"name": "r²SCAN, by Fröhlich's model and Feynman's solution of it, from the band masses, the Born charges and the vibrations at Γ", "program": "dft", "known_error": "In our tests on six simple semiconductors and halides, the electrons' coupling lay within 20% of the value that follows from measurements in five (listed by Devreese, arXiv:cond-mat/0004497) and was half of it in CuCl (whose measured phonon we took from memory), and holes, edges of d or f bands and compounds of Pb, Bi or Po weren't tested."}, "notes": ["Masses are in electron masses, at the polar phonons' energy from each band edge, and α is the Fröhlich coupling. The model leaves out short-range forces, which can trap a carrier whatever its α.", "The remaining notes are on the crystal's structure and ground state.", "The gap in r²SCAN is typically 20 to 30% too narrow, by our tests."], "caution": "Some of these results are doubtful; see the notes after them.", "values": {"electron_frohlich_coupling": null, "electron_polaron_binding_meV": null, "electron_polaron_mass_m_e": null, "hole_frohlich_coupling": null, "hole_polaron_binding_meV": null, "hole_polaron_mass_m_e": null, "mean_longitudinal_polar_phonon_meV": null}, "structure": {"cell": {"a": 7.877}, "sites": [["Sr", "8c", 0.25, 0.25, 0.25], ["Sc", "4a", 0, 0, 0], ["V", "4b", 0.5, 0.5, 0.5], ["O", "24e", 0.2624, 0, 0]], "relaxed_in": "r²SCAN", "starting_structure": "a calculated one from the Alexandria database"}, "ground_state": {"method": "r²SCAN", "program": "dft", "energy_above_hull_meV_per_atom": 66, "magnetic_order": "none"}, "notes_on_the_results": {"notes": ["A vibration at Γ is imaginary, at 98i cm⁻¹, so the crystal would distort. That vibration's kinetic energy is 100% O.", "ε∞ is 5.68. What follows is for the undistorted crystal, and leaves out any vibration that stays imaginary with the long wave's own field. By the others, 1/ε∞ − 1/ε₀, as a mean over directions, is 0.171. The longitudinal polar modes that screen most lie between 57 and 95 meV. Of all this, only ε∞ counts as a value.", "Electrons, at X: the conductivity mass is 1.0, and α uses ⟨√m⟩² = 1.2. Summed over the polar modes, α is 2.50, and with a mean phonon of 81 meV the length √(ħ/2mω) is 6.2 Å. The polaron is bound by 209 meV, and its mass is 2.1. With the band's anisotropy, the coupling is taken to add to the polaron's mass as α = 3.25 would in a round band. By direction and band, the masses run from about 0.67 to 6.4 or more, so one mass stands for them only roughly. None of these numbers for the electrons counts as a value, since the crystal would distort.", "Holes, at Γ: the conductivity mass is 1.9, and α uses ⟨√m⟩² = 1.8, over 3 bands. Summed over the polar modes, α is 2.99, and with a mean phonon of 81 meV the length √(ħ/2mω) is 5.2 Å. The polaron is bound by 251 meV, and its mass is 3.7. The bands' mixing, which is left out, would make the polaron heavier. By direction and band, the masses run from about 0.88 to 11 or more, so one mass stands for them only roughly. So heavy a carrier, with so short a length, may really be a small polaron, which this model doesn't describe. None of these numbers for the holes counts as a value, since the crystal would distort."]}, "run_times": {"this_property": ["r²SCAN DFPT Γ-point phonons, permittivity and Born charges with their ground state (10 atoms, 5×5×5 k-mesh, further k-points of its own for the field's response): 9 s on 16 vCPUs (AMD EPYC).", "r²SCAN single point with band energies, 2 runs (10 atoms, 4×4×4 k-mesh): 8 s (bands at 49 k-points) and 9 s (bands at 56 k-points) on 4 vCPUs (Intel Xeon).", "Together these used 3.5 vCPU-minutes."]}}